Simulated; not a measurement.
{"formula": "CaMnF5", "space_group": "C2/c", "property": "Raman spectrum", "method": {"name": "harmonic modes at Γ, from force constants by displacements in r²SCAN+U, and Raman tensors by perturbation theory in PBEsol, with Placzek's formula for a powder's areas at 532 nm and 300 K, off resonance", "program": "The DFT code, with our own scripts for the modes, their symmetries and their areas", "known_error": "In our tests on 11 magnets with a gap, ten of them with a U, half of 62 measured Raman lines were met within 1.2%, and nine in ten within 3.8%."}, "notes": ["Strongest means of largest area. Widths aren't calculated, and a narrow line may stand taller.", "At third order the DFT code takes a magnet only in a GGA without a U, whose gap is usually far too narrow, and the response may then be several times too large. So the lines' areas, the permittivity and any longitudinal frequency are unsettled, and nothing that rests on them counts as a value.", "Only a few kinds of bond are examined in naming a mode's motion, so it may also stretch others.", "Scattering by magnons is left out.", "Wavevectors q are in the reciprocal axes of the conventional cell.", "The remaining notes are on the crystal's structure and ground state.", "In our tests on five chlorides and bromides, the gap in r²SCAN with a U was up to 1.5 eV too narrow. We have tested no fluoride, whose gap may be several eV too narrow.", "r²SCAN+U can choose the wrong magnetic order, or give one to a crystal that really has none."], "caution": "Some of these results are doubtful; see the notes after them.", "structure": {"cell": {"a": 9.008, "b": 6.377, "c": 7.875, "beta": 116.19}, "sites": [["Ca", "4e", 0, 0.4552, 0.25], ["Mn", "4a", 0, 0, 0], ["F", "4e", 0, 0.0947, 0.25], ["F", "8f", 0.0106, 0.2971, 0.9681], ["F", "8f", 0.2253, 0.0166, 0.6168]], "relaxed_in": "r²SCAN+U (U = 1.7 eV on Mn)", "starting_structure": "a calculated one from the Materials Project"}, "values": {"lines_allowed_by_symmetry": 18, "strongest_line_cm-1": null, "strongest_line_percent_of_area": null, "strongest_line_efficiency_1e-9_per_cm_per_sr": null, "total_efficiency_1e-9_per_cm_per_sr": null, "lines": [{"frequency_cm-1": 23, "symmetry": "Bg", "area_percent_of_strongest": null, "kinetic_energy_and_motion": "F 100%"}, {"frequency_cm-1": 37, "symmetry": "Bg", "area_percent_of_strongest": null, "kinetic_energy_and_motion": "F 100%"}, {"frequency_cm-1": 63, "symmetry": "Ag", "area_percent_of_strongest": null, "kinetic_energy_and_motion": "F 100%"}, {"frequency_cm-1": 148, "symmetry": "Ag", "area_percent_of_strongest": null, "kinetic_energy_and_motion": "F 99%"}, {"frequency_cm-1": 179, "symmetry": "Ag", "area_percent_of_strongest": null, "kinetic_energy_and_motion": "F 70%, Ca 30%"}, {"frequency_cm-1": 190, "symmetry": "Bg", "area_percent_of_strongest": null, "kinetic_energy_and_motion": "F 53%, Ca 47%"}, {"frequency_cm-1": 205, "symmetry": "Ag", "area_percent_of_strongest": null, "kinetic_energy_and_motion": "Ca 50%, F 50%"}, {"frequency_cm-1": 224, "symmetry": "Bg", "area_percent_of_strongest": null, "kinetic_energy_and_motion": "F 73%, Ca 27%"}, {"frequency_cm-1": 227, "symmetry": "Bg", "area_percent_of_strongest": null, "kinetic_energy_and_motion": "F 66%, Ca 34%"}, {"frequency_cm-1": 243, "symmetry": "Bg", "area_percent_of_strongest": null, "kinetic_energy_and_motion": "Ca 63%, F 37%"}, {"frequency_cm-1": 252, "symmetry": "Ag", "area_percent_of_strongest": null, "kinetic_energy_and_motion": "F 97%"}, {"frequency_cm-1": 270, "symmetry": "Bg", "area_percent_of_strongest": null, "kinetic_energy_and_motion": "F 99%"}, {"frequency_cm-1": 313, "symmetry": "Ag", "area_percent_of_strongest": null, "kinetic_energy_and_motion": "F 85%, Ca 15%"}, {"frequency_cm-1": 329, "symmetry": "Bg", "area_percent_of_strongest": null, "kinetic_energy_and_motion": "F 76%, Ca 24%; stretches Mn–F"}, {"frequency_cm-1": 392, "symmetry": "Ag", "area_percent_of_strongest": null, "kinetic_energy_and_motion": "F 100%; stretches Mn–F"}, {"frequency_cm-1": 477, "symmetry": "Bg", "area_percent_of_strongest": null, "kinetic_energy_and_motion": "F 99%; stretches Mn–F"}, {"frequency_cm-1": 592, "symmetry": "Ag", "area_percent_of_strongest": null, "kinetic_energy_and_motion": "F 100%; stretches Mn–F"}, {"frequency_cm-1": 598, "symmetry": "Bg", "area_percent_of_strongest": null, "kinetic_energy_and_motion": "F 97%; stretches Mn–F"}], "optical_modes_by_where_symmetry_allows_them": {"Raman": "8Ag + 10Bg", "infrared": "10Au + 11Bu"}, "mean_electronic_permittivity_in_PBEsol": null}, "ground_state": {"method": "r²SCAN+U", "program": "dft", "energy_above_hull_meV_per_atom": 0, "magnetic_order": "antiferromagnetic"}, "notes_on_the_results": {"notes": ["Those differ slightly, which adds to the error of any difference between the runs, and can by itself fail a check.", "Its lines under 50 cm⁻¹ aren't counted among the strongest, in the shares or in the efficiencies. They lie close to the laser's own line, and their areas go nearly as the inverse square of an unsure frequency. As calculated, and in percent of the strongest line above 50 cm⁻¹, those areas are under 1 at 23 and under 1 at 37 cm⁻¹.", "By the unsettled areas, the line of largest area above 50 cm⁻¹, at 179 cm⁻¹ and of symmetry Ag, has an efficiency of 1134 × 10⁻⁹ per cm and steradian, and 39% of the area of all the lines above 50 cm⁻¹. Together, they have 2918 × 10⁻⁹ per cm and steradian.", "In the vibration at 179 cm⁻¹, with the largest move of an atom taken as 0.1 Å, the first-order changes of length include −0.02 to +0.03 Å for Mn–F (1.82 to 2.06 Å long, and changing most at 2.06) and −0.07 to +0.09 Å for Ca–F (2.23 to 2.48 Å long, and changing most at 2.48).", "For the three strongest lines above 50 cm⁻¹ by the unsettled areas, the sites with at least 15% of the kinetic energy are: F1 (36%), F2 (32%) and Ca (30%) in the Ag line at 179 cm⁻¹; F3 (79%) and F2 (20%) in the Ag line at 592 cm⁻¹; F1 (61%), F2 (24%) and Ca (15%) in the Ag line at 313 cm⁻¹. An element's sites are numbered in the structure's order.", "The Raman tensors hadn't quite settled with the k-points and the real-space grids. The DFT code bounds their error by 19% of the largest entry, and a strength goes as their square.", "With a least direct gap of only 0.80 eV in PBEsol, the Raman strengths are rough, and in our test a gap of 1.2 eV gave ZnO the wrong strongest line. They grow fast as a gap narrows, so any error in the gap shows in them, and a laser of 2.33 eV that is near the real gap, or above it, gives other strengths, by resonance.", "Its harmonic spectrum, by frozen waves, has a mode of 23i cm⁻¹ at q = (1/2, 1/2, 0), so the crystal may distort at 0 K, and all of this is for the undistorted structure."]}, "run_times": {"this_property": ["r²SCAN+U finite-difference Γ-point phonons with their ground state (14 atoms, 75 k-points, spin-polarised): 18 min on 16 vCPUs (AMD EPYC).", "PBEsol single point (14 atoms, 48 k-points, spin-polarised): 12 s on 4 vCPUs (AMD EPYC).", "PBEsol DFPT Raman tensors and χ⁽²⁾ with their ground state (14 atoms, 48 k-points, 4×4×4 k-mesh for the field's response in a reduced basis, spin-polarised): 13 min on 16 vCPUs (AMD EPYC).", "PBEsol single point (14 atoms, 48 k-points, spin-polarised): 24 s on 4 vCPUs (AMD EPYC).", "PBEsol single point (14 atoms, 192 k-points, spin-polarised): 18 s on 16 vCPUs (AMD EPYC).", "PBEsol single point with band energies, 2 runs (14 atoms, 192 k-points, spin-polarised): 25 s (bands at 44 k-points) and 43 s (bands at 292 k-points) on 16 vCPUs (AMD EPYC).", "Together these used 8.6 vCPU-hours."]}}